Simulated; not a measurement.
{"formula": "AgAuF5", "space_group": "C2/c", "property": "electric field gradients and quadrupole couplings", "method": {"name": "r²SCAN+rVV10", "program": "dft", "known_error": "These runs use the DFT code's usual PAW data, as the ground state did."}, "notes": ["The gradients are for atoms at rest. Vzz is the tensor's principal value of largest size. A coupling is the size of eQVzz/h, for the isotope's tabulated quadrupole moment Q (Stone, IAEA, INDC(NDS)-0833, 2021). A site's number counts its element's sites in the structure's order.", "Spin–orbit coupling is left out, which can move the gradients at and beside Au. In our tests it moved some heavy elements' by next to nothing, and Bi's in Bi₂Se₃ by over half.", "The gradients are those of the magnetic state, whose order, uneven filling of the orbitals or slight distortion can give a site a gradient or an asymmetry that the structure's symmetry forbids. Where it makes a site's atoms differ, the largest is given. An NQR line leaves out the hyperfine field of that order, which would split it.", "The remaining notes are on the crystal's structure and ground state.", "Without a U, the gap in r²SCAN+rVV10 of a compound with moments on an open d shell can be several times too narrow.", "r²SCAN+rVV10 can choose the wrong magnetic order, or give one to a crystal that really has none."], "caution": "Some of these results are doubtful; see the notes after them.", "values": {"sites": {"Ag": {"Vzz_1e21_V_per_m2": 13.7, "asymmetry": 0.92}, "Au": {"Vzz_1e21_V_per_m2": -17.1, "asymmetry": 0.21, "Vzz_axis": "at 88° to its shortest bond (to F)", "isotope": "197Au", "quadrupole_coupling_size_MHz": 226, "highest_NQR_line_MHz": 114}, "F1": {"Vzz_1e21_V_per_m2": 21.9, "asymmetry": 0.04}, "F2": {"Vzz_1e21_V_per_m2": 21.5, "asymmetry": 0.42}, "F3": {"Vzz_1e21_V_per_m2": 23.4, "asymmetry": 0.13}}}, "structure": {"cell": {"a": 6.434, "b": 7.357, "c": 7.851, "beta": 90.61}, "sites": [["Ag", "4a", 0, 0, 0], ["Au", "4e", 0, 0.4303, 0.25], ["F", "4e", 0, 0.9179, 0.25], ["F", "8f", 0.1362, 0.2423, 0.3814], ["F", "8f", 0.1432, 0.395, 0.8935]], "relaxed_in": "r²SCAN+rVV10", "starting_structure": "a calculated one from the Alexandria database"}, "ground_state": {"method": "r²SCAN+rVV10", "program": "dft", "energy_above_hull_meV_per_atom": 37, "magnetic_order": "antiferromagnetic"}, "notes_on_the_results": {"notes": ["By Löwdin's projections in the DFT code, Au's d orbitals hold 8.82 electrons, and dxy + dx²−y² − (dxz + dyz)/2 − dz² is −0.88, with z along the axis of Vzz. These counts move charge from anions to cations, so they compare only between sites with like neighbours, and to about 0.03 electron. A positive imbalance makes Vzz more positive, but uneven p orbitals, which aren't counted, often outweigh it.", "The gradient at Au is less sure than the known error says. Those of linear gold(I) were 11 to 38% too small, and those of square-planar gold(III) up to 1.9 mm/s off, most of all where the measured one is near zero.", "Where the asymmetry is near 1, Vzz's sign and axis say little.", "The remaining notes are on the crystal's structure and ground state.", "Another structure of this formula, one built by analogy with a form of CuAuF₅, in space group P-1, lies 30 meV per atom below the crystal."]}, "run_times": {"this_property": ["r²SCAN+rVV10 single point with electric field gradients (28 atoms, 120 k-points, spin-polarised): 39 s on 16 vCPUs (Intel Xeon).", "r²SCAN+rVV10 single point (28 atoms, 120 k-points, spin-polarised): 65 s on 16 vCPUs (Intel Xeon).", "Together these used 28 vCPU-minutes."]}}